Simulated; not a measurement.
{"formula": "BaMg5Ga3", "space_group": "Cmcm", "property": "orbital make-up of the electronic states", "method": {"name": "r²SCAN, with Löwdin's projections of the states", "program": "our DFT code", "known_error": "In our tests on 61 crystals, our DFT code and VASP agreed within 0.05 eV on a centre and 1 point on a share nine times in ten, but another choice of orbitals often changes a share by 10 to 60% of itself, and typically moves a centre by 0.1 eV, or by 0.3 for an early metal's d and 0.7 for a metal's p."}, "notes": ["Our DFT code projects the states on free atoms' orbitals, made orthogonal by Löwdin's method, and our own script averages over energy, so counts and shares are approximate.", "A shell's centre is the mean energy of the middle 80% of its filled states, over all its element's atoms, and its marks are the means around their 10% and 90% points. Its count includes its share of the bonds, so a formally empty shell has one too.", "Energies are from the Fermi level, and states are counted down to −17 eV. A shell may have gaps between its marks, so its centre is a mean and needn't be a level. Weight in a distant band can pull a mark far out, and the centre too.", "Densities of states are of both spins, and are converged to about 5%, except beside narrow peaks and in dips. Those at the Fermi level are averaged over about 0.1 eV, so beside a steep edge they take in its tail.", "The rest of the states lies in shells that aren't named, such as most elements' outer s, or in no orbital, as between the atoms. Most metals' empty p shells aren't projected on, so their neighbours' counts and shares take in part of that weight.", "The empty d shell of Ba is projected on for the shares, and not for the counts.", "The d shell of Ba is wide enough to take in part of the neighbours' states, so its weight at the Fermi level can be too high.", "These states are calculated without spin–orbit coupling, which would split Ba 5p."], "values": {"filled_shells": {"Ba 5p": {"electrons_per_atom": 6.0, "centre_eV": -13.91, "lower_mark_eV": -14.0, "upper_mark_eV": -13.8}, "Ga 4s": {"electrons_per_atom": 1.7, "centre_eV": -6.09, "lower_mark_eV": -7.7, "upper_mark_eV": -2.5}, "Ga 4p": {"electrons_per_atom": 3.5, "centre_eV": -1.81, "lower_mark_eV": -4.2, "upper_mark_eV": -0.4}}, "states_at_the_fermi_level_per_eV_per_atom": 0.39, "mean_states_per_eV_per_atom_in_ranges_from_the_fermi_level": {"−1.5 to 0 eV": 0.49, "−0.3 to 0 eV": 0.42, "0 to 0.3 eV": 0.37, "0 to 1.5 eV": 0.32}, "shares_at_the_fermi_level_percent": {"Ga 4p": 68, "Ba 5d": 13, "Ga 4s": 3, "the rest": 16}, "states_at_the_fermi_level_per_eV_per_atom_of_its_element": {"Ba 5d": 0.46, "Ga 4s": 0.036, "Ga 4p": 0.8}}, "structure": {"cell": {"a": 4.437, "b": 14.345, "c": 13.779}, "sites": [["Ba", "4c", 0, 0.1622, 0.25], ["Mg", "4a", 0, 0, 0], ["Mg", "8f", 0, 0.1954, 0.5609], ["Mg", "8f", 0, 0.4417, 0.1447], ["Ga", "4c", 0, 0.8785, 0.25], ["Ga", "8f", 0, 0.3857, 0.5513]], "relaxed_in": "r²SCAN", "starting_structure": "a calculated one from the Alexandria database"}, "ground_state": {"method": "r²SCAN", "program": "our DFT code", "energy_above_hull_meV_per_atom": 24, "magnetic_order": "none"}, "notes_on_the_results": {"notes": ["Within 1.5 eV of the Fermi level the density of states, per eV and atom and averaged over about 0.1 eV, is highest (0.54) at −0.55 eV. It stays above half of that from −2.48 to +0.62 eV, which reaches beyond those 1.5 eV. Within 1.5 eV of the Fermi level it is lowest (0.25) at +1.10 eV."]}, "run_times": {"this_property": ["Our DFT code, r²SCAN single point with density of states, 2 runs (18 atoms, 243 k-points, 1,280-point k-mesh for the density of states): 79 to 83 s each on 16 vCPUs (AMD EPYC).", "Of these, the runs added for the analysis of the shells (methods run: r²SCAN) used 22 vCPU-minutes.", "Of these, the runs added for the analysis of the Fermi level (methods run: r²SCAN) used 21 vCPU-minutes.", "A calculation may also rest on runs that weren't added for it."]}}